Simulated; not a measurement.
{"formula": "MnIr", "space_group": "P4/mmm", "property": "dilute substitutional solute", "of": {"solute": "Ag"}, "method": {"name": "r²SCAN supercell, relaxed in a fixed cell and corrected for its strain", "program": "dft", "known_error": "In pure non-magnetic metals, plain r²SCAN missed 22 measured heats of solution by 0.13 eV on average and up to 0.5, 32 changes of volume by 0.6 Å³ and up to 3.8, with transition metals' the worst, and 18 bindings with a vacancy by 0.07 eV and up to 0.2, and all three heats at saturation were 0.3 to 0.7 eV too high; no compound was checked; no magnet was checked in this functional."}, "notes": ["One atom of Ag took the place of one of Ir or Mn in an antiferromagnetic supercell of 64 atoms that repeats every 10.6 Å, and the atoms were relaxed in the fixed cell. Each of two unlike sites was calculated.", "No site between the atoms was calculated. Each relaxation kept its starting symmetry, so a lower form with less would have been missed. Zero-point motion and the entropy of vibrations are left out.", "The values leave out spin–orbit coupling.", "The remaining notes are on the crystal's structure and ground state.", "r²SCAN can give a metal moments that are too large, or that the real one lacks, and can choose the wrong order.", "r²SCAN's large moments on Mn made several metals' volumes over 5% too large in our tests."], "structure": {"cell": {"a": 2.739, "c": 3.613}, "sites": [["Mn", "1a", 0, 0, 0], ["Ir", "1d", 0.5, 0.5, 0.5]], "relaxed_in": "r²SCAN", "starting_structure": "a measured one from the Crystallography Open Database"}, "values": {"replaces": "Ir", "heat_of_solution_from_its_element_eV": 0.71, "chemical_potential_of_the_replaced_atom_for_that_heat_from_its_element_eV": -0.66, "heat_of_solution_at_saturation_eV": 0.71, "change_of_volume_Å3_per_solute_atom": 5.0}, "ground_state": {"method": "r²SCAN", "program": "dft", "energy_above_hull_meV_per_atom": 0, "magnetic_order": "antiferromagnetic"}, "notes_on_the_results": {"notes": ["Its heat of solution on Ir is 0.71 eV, counted from fcc Ag (space group Fm-3m). That is for the growth of the host that favours the solute most, with a chemical potential, counted from the element at 0 K, of −0.66 eV for Ir, in equilibrium with solid Mn₂Ir from Alexandria. It would be 1.64 eV on Mn, in the growth that favours each. None of the compounds of Ag that were calculated would form first in that growth, so the heat at saturation is the same. The higher that is, the less dissolves.", "Relaxing moves the nearest atoms: 8 Mn by 0.04 Å outwards on average; 4 Ir by 0.03 Å outwards on average. By the cell's stress and the host's bulk modulus, each atom of Ag would swell the crystal by 5.0 Å³, or 37% of a mean atom's volume. For the fixed cell's strain, 0.01 eV has been taken off its energy there. The Ag has next to no moment."]}, "run_times": {"this_property": ["Choice of a supercell: 3 s on 16 vCPUs (Intel Xeon).", "r²SCAN single point, 3 runs (4 atoms, 3,072 k-points, spin-polarised): 15 to 18 s each on 4 vCPUs (AMD EPYC), summing to 50 s.", "r²SCAN single point, 6 runs (64 atoms, spin-polarised): from 30 s (16 k-points) to 4.1 min (192 k-points) on 16 vCPUs, summing to 9.8 min.", "r²SCAN relaxation in a fixed cell, 4 runs (64 atoms, 16 k-points, spin-polarised): from 50 s (4 steps) to 79 s (5 steps) on 16 vCPUs, summing to 4.1 min.", "Together these used 3.8 vCPU-hours.", "Its runs, timed or not, include those on the perfect crystal, but not any shared ones behind its elements' energies and its competing phases."]}}